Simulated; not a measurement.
{"formula": "K4PbO4", "space_group": "P-1", "property": "electronic permittivity and Born charges", "method": {"name": "HSE06 perturbation theory, with the ions held, on the structure from r²SCAN", "program": "dft", "known_error": "In our tests of HSE06 on 19 crystals without moments, the electronic permittivity was typically 2% from the measured one, and at worst 35% too low."}, "notes": ["The indices and the reflectance, at normal incidence, hold well below the gap and above the vibrations, and the polarisability is by Clausius and Mossotti's relation. A single permittivity is a mean over directions, and the single index and the reflectance follow from the mean electronic permittivity. The principal indices are listed lowest first, and the birefringence is their spread.", "Tensors have x along a and y in the plane of a and b, and a Born tensor is that of the atom at its site's listed position, with a row for each direction of the field. An element's sites are numbered in the structure's order.", "The structure's stability wasn't tested in HSE06.", "The values leave out spin–orbit coupling.", "The remaining notes are on the crystal's structure and ground state.", "The gap in r²SCAN is typically 20 to 30% too narrow, by our tests."], "structure": {"cell": {"a": 6.586, "b": 6.578, "c": 9.886, "alpha": 71.59, "beta": 79.6, "gamma": 67.54}, "sites": [["K", "2i", 0.2282, 0.4565, 0.1109], ["K", "2i", 0.2446, 0.2593, 0.5224], ["K", "2i", 0.2537, 0.9126, 0.3249], ["K", "2i", 0.2728, 0.0136, 0.9379], ["Pb", "2i", 0.2824, 0.6529, 0.7449], ["O", "2i", 0.0256, 0.7978, 0.8825], ["O", "2i", 0.1321, 0.6587, 0.5762], ["O", "2i", 0.4766, 0.8581, 0.6941], ["O", "2i", 0.4779, 0.3312, 0.8609]], "relaxed_in": "r²SCAN", "starting_structure": "a measured one from the Crystallography Open Database"}, "values": {"electronic_permittivity": 2.78, "refractive_index": 1.67, "principal_refractive_indices": [1.651, 1.659, 1.688], "birefringence": 0.036, "reflectance_below_the_gap": 0.062, "electronic_polarisability_Å3_per_formula_unit": 16.6, "electronic_permittivity_tensor": [[2.8, -0.01, 0.06], [-0.01, 2.75, -0.02], [0.06, -0.02, 2.77]], "born_charges_e": [{"site": "K1", "mean": 1.1, "tensor": [[1.28, 0.07, 0.1], [0.02, 0.86, -0.08], [0.05, -0.08, 1.17]]}, {"site": "K2", "mean": 1.13, "tensor": [[1.11, 0, -0.06], [-0.03, 1.18, -0.03], [0.11, 0.08, 1.11]]}, {"site": "K3", "mean": 1.15, "tensor": [[1.14, -0.1, -0.01], [-0.06, 1.18, 0.01], [-0.08, -0.1, 1.14]]}, {"site": "K4", "mean": 1.17, "tensor": [[1.04, 0, 0.04], [0.07, 1.33, 0.1], [-0.03, 0.09, 1.14]]}, {"site": "Pb", "mean": 2.73, "tensor": [[2.76, 0.01, 0.07], [0, 2.66, -0.04], [0.09, -0.03, 2.78]]}, {"site": "O1", "mean": -1.83, "tensor": [[-1.85, 0.33, 0.21], [0.29, -1.79, -0.34], [0.23, -0.3, -1.87]]}, {"site": "O2", "mean": -1.81, "tensor": [[-1.82, -0.09, -0.36], [-0.15, -1.55, -0.17], [-0.51, -0.17, -2.07]]}, {"site": "O3", "mean": -1.82, "tensor": [[-2.1, -0.38, 0.22], [-0.37, -1.69, 0.15], [0.26, 0.22, -1.67]]}, {"site": "O4", "mean": -1.83, "tensor": [[-1.55, 0.16, -0.21], [0.24, -2.19, 0.39], [-0.11, 0.3, -1.74]]}]}, "ground_state": {"method": "r²SCAN", "program": "dft", "energy_above_hull_meV_per_atom": 0, "magnetic_order": "none"}, "run_times": {"this_property": ["HSE06 single point (18 atoms, 18 k-points): 21 s on 16 vCPUs (AMD EPYC).", "HSE06 DFPT permittivity and Born charges with their ground state (18 atoms, 18 k-points, further k-points of its own for the field's response): 70 s on 32 vCPUs (AMD EPYC).", "Together these used 43 vCPU-minutes."]}}